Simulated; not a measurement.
{"formula": "P2N6H10S", "space_group": "P2_1/c", "property": "point defect", "of": {"defect": "O on S's site"}, "method": {"name": "r²SCAN+rVV10 supercell at one k-point, searched from several starting structures in PBEsol, corrected for its size, and set against HSE06's band edges", "program": "VASP 6.6.1, with our DFT code for the band edges and the permittivity, and pydefect 0.10.1 for the correction"}, "notes": ["Charges from +2 to −2 were calculated, in a supercell of 152 atoms whose images lie 11.7 Å apart. There, at one mean-value k-point, away from Γ, VASP relaxed 16 defect structures with PBEsol, and then, with r²SCAN+rVV10, the best at each charge that the defect held. A relaxation stops, often at its first step in the second functional, once it is predicted to gain under 4 meV more in the first or 8 meV in the second, and that gain is counted. One that runs out of steps may have up to 50 meV left. The size correction (after Kumagai and Oba) uses a static permittivity of 4.4 to 6.3 by axis.", "An electron that might trap itself beside it wasn't sought. Only the nearest neighbours are listed, so longer bonds may be left out.", "The remaining notes are on the crystal's structure and ground state.", "In a crystal of molecules, the gap in r²SCAN+rVV10 was typically 35 to 45% narrower than by G₀W₀ in our tests."], "caution": "Some of these results are doubtful; see the notes after them.", "values": {"stable_charges": null, "transition_levels": null, "formation_energy_with_fermi_level_at_valence_band_top_eV": null, "formation_energy_with_fermi_level_in_mid_gap_eV": null}, "structure": {"cell": {"a": 9.954, "b": 7.555, "c": 9.862, "beta": 107.38}, "sites": [["P", "4e", 0.1345, 0.0851, 0.2152], ["P", "4e", 0.3074, 0.6985, 0.6583], ["N", "4e", 0.0125, 0.5631, 0.2424], ["N", "4e", 0.0803, 0.2203, 0.0761], ["N", "4e", 0.1689, 0.6159, 0.6813], ["N", "4e", 0.2995, 0.5895, 0.1267], ["N", "4e", 0.339, 0.6026, 0.523], ["N", "4e", 0.4389, 0.6881, 0.8076], ["H", "4e", -0.0053, 0.1758, -0.0031], ["H", "4e", 0.0186, 0.0389, 0.6769], ["H", "4e", 0.0581, 0.6766, 0.2208], ["H", "4e", 0.1569, 0.242, 0.5329], ["H", "4e", 0.2691, 0.542, 0.0261], ["H", "4e", 0.263, 0.5242, 0.4601], ["H", "4e", 0.2971, 0.4998, 0.2027], ["H", "4e", 0.3993, 0.6631, 0.4693], ["H", "4e", 0.4516, 0.5649, 0.8517], ["H", "4e", 0.4687, 0.2347, 0.7032], ["S", "4e", 0.2975, 0.2078, 0.3538]], "relaxed_in": "r²SCAN+rVV10", "starting_structure": "a calculated one from the Materials Project"}, "ground_state": {"method": "r²SCAN+rVV10", "program": "our DFT code", "energy_above_hull_meV_per_atom": 0, "magnetic_order": "none"}, "notes_on_the_results": {"notes": ["The band edges are HSE06's, by our DFT code, 5.7 eV apart. Aligned by the mean electrostatic potential, HSE06's valence-band top lies 0.50 eV below r²SCAN+rVV10's, and its conduction-band bottom 0.39 eV above r²SCAN+rVV10's, whose gap is 4.76 eV with the supercell's settings. Unless it is said below, a deep level stays put while those edges move, so its depth changes by that edge's shift.", "The defect's levels aren't settled, since at a charge of −1 and −2 a run didn't finish or didn't settle.", "The study goes on without counting those runs of the defect, so none of the numbers below is settled. As the Fermi level rises through the gap, the defect's charge goes from +1 to 0, then −2. (+1/0) lies 0.65 eV above the valence-band top and 5.00 eV below the conduction-band bottom: its hole traps itself on a single S (one with 1 P neighbour). That comes from the closed shell's own orbital, counted from the band edge, which avoids the self-interaction that spreads such a carrier. This level moves with that edge, so HSE06's shift is no part of its depth. This study doesn't try the perfect crystal, which may trap a hole as deeply by itself. (0/−2) lies 4.64 eV above the valence-band top and 1.01 eV below the conduction-band bottom. It takes more than one electron at once (negative U), and there the charge −1 lies 1.61 eV higher.", "At a charge of 0, it has 1 P at 1.50 Å, where S had 1 P at 2.01 Å, and lies 0.7 Å off the site, and one N atom has moved 0.8 Å towards the defect's site. At a charge of −2, it has 1 P at 1.54 Å and 2 H at 1.71 Å, where S had 1 P at 2.01 Å, and lies 1.2 Å off the site, and one N atom has moved 1.3 Å towards the defect's site. At a charge of +1 the defect has the trapped hole. 70% of its orbital is on one S, with 17% on one N nearby. The S's bond to P, of 2.00 Å, lengthens by 0.04 Å. Farther out, three H at 2.52 to 2.80 Å move most, by 0.31 to 0.41 Å.", "Formation energy, not settled: 0.34 eV with the Fermi level in mid-gap (−0.31 eV at the valence-band top and −1.69 eV at the conduction-band bottom), with chemical potentials, counted from the elements at 0 K, of −3.66 eV for O and −0.88 eV for S, in equilibrium with elemental P, solid P₃N₉H₁₂ from the Materials Project, solid PN₃H₆S from the Materials Project, solid (NH₄)₂S from OQMD and solid NH₄PO₂N₂H₄ from the Materials Project. By these energies the crystal can't form from H₂ and N₂ at 1000 K and 1 bar (−0.71 eV for H and −1.03 eV for N), so the growth that needs the least of those gases is taken, whether or not it is the best. Where the energy is below zero, the defect would form until it had moved the Fermi level.", "At a charge of +1 the defect can capture an electron from the conduction-band bottom, which frees 5.00 eV. Its luminescence isn't settled, since its levels aren't, so these numbers are only for information. The atoms then move, by 2.4 amu^½ Å in mass-weighted distance, and give 0.86 eV to phonons, so the emission peaks at 4.14 eV. Of that relaxation, 0.22 eV is the correction for the cell's size, mostly for the ions' polarisation beyond it. The motion and its forces are only those within the cell. By the forces that set off that motion, the phonons' mean energy is 100 meV, and so the Huang–Rhys factor is 8.6. That makes the band 0.69 eV wide at half its height in the cold, and 0.70 eV at 300 K. The two states' parabolas cross 5.0 eV up, which is the classical barrier to capture without light. Any error in HSE06's gap passes into these energies.", "At a charge of −1 and −2 at least one starting structure didn't settle, or rearranged the whole cell, and is left out."], "on_the_method": {"known_error": "This sort of defect wasn't checked systematically, but donors' levels deeper than 0.1 eV were 0.4 eV from measured ones on average, and anion vacancies' 0.6 eV; formation energies were 0.5 eV off for Schottky and Frenkel pairs, nearly all in halides, and a like calculation of neutral oxygen vacancies was 0.8 eV off."}}, "run_times": {"this_property": ["Our DFT code, r²SCAN single point, 2 runs (76 atoms): 9 s (18 k-points) and 29 s (60 k-points) on 16 vCPUs (Intel Xeon).", "Our DFT code, r²SCAN single point with band energies, 3 runs (76 atoms): from 8 s (18 k-points, bands at 5 k-points) to 42 s (18 k-points, bands at 68 k-points) on 16 vCPUs, summing to 73 s.", "Our DFT code, HSE06 single point (76 atoms, 8 k-points): 89 s on 32 vCPUs (Intel Xeon).", "Our DFT code, r²SCAN DFPT Γ-point phonons, permittivity and Born charges with their ground state (76 atoms, 18 k-points, further k-points of its own for the field's response): 4.8 min on 16 vCPUs (Intel Xeon).", "pydefect, finite-size charge corrections, 24 runs: 2 to 6 s each on 4 vCPUs (Intel Xeon), summing to 63 s.", "Its runs, timed or not, include those on the perfect crystal, and any on an element, but not those behind its hull of competing phases."]}}